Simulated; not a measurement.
{"formula": "LaMnCoGe2", "space_group": "I-4m2", "property": "plasma frequency and Fermi velocity", "method": {"name": "r²SCAN", "program": "The DFT code and BoltzTraP2 26.3.1", "known_error": "In our tests on 28 metals, its plasma frequencies missed the measured ones by 13% in the median and were mostly too high, most of all in the magnets Fe and FeSn, at 1.7 and 2.6 times the measured."}, "notes": ["BoltzTraP2 interpolated the bands from 276 irreducible k-points. The sums over the Fermi surface are at 300 K, without spin–orbit coupling. The plasma frequency is Drude's, unscreened. All electrons are taken to have one mean free path λ, which isn't calculated. Correlations that make electrons heavier are left out.", "These are the figures of the magnetic order that is given, and can change much with that order.", "The remaining notes are on the crystal's structure and ground state.", "r²SCAN puts the magnetic metals Cr, Fe and Co too low in energy beside many of their compounds, so one that has been made can seem unstable, most of all where that element is among its competing phases.", "r²SCAN can give a metal moments that are too large, or that the real one lacks, and can choose the wrong order."], "caution": "Some of these results are doubtful; see the notes after them.", "structure": {"cell": {"a": 4.168, "c": 10.612}, "sites": [["La", "2a", 0, 0, 0], ["Mn", "2c", 0, 0.5, 0.25], ["Co", "2d", 0, 0.5, 0.75], ["Ge", "4e", 0, 0, 0.3745]], "relaxed_in": "r²SCAN", "starting_structure": "a calculated one from the Open Quantum Materials Database"}, "values": {"plasma_frequency_eV": 0.79, "rms_fermi_velocity_1e5_m_per_s": 1.73, "resistivity_times_mean_free_path_1e-16_ohm_m2": 171, "lowest_plasma_frequency_eV": 0.55, "highest_plasma_frequency_eV": 1.12, "resistivity_times_mean_free_path_along_best_axis_1e-16_ohm_m2": 107, "resistivity_times_mean_free_path_along_worst_axis_1e-16_ohm_m2": 242}, "ground_state": {"method": "r²SCAN", "program": "dft", "energy_above_hull_meV_per_atom": 15, "magnetic_order": "antiferromagnetic"}, "notes_on_the_results": {"notes": ["The plasma frequency is 0.55 eV in the ab plane and 1.12 along c, with a root mean square of 0.79. On their own k-mesh, these sums have 0.15 states per eV and atom at the Fermi level.", "The resistivity times λ is 242 × 10⁻¹⁶ Ω m² in the ab plane and 107 along c, with a harmonic mean of 171.", "In this method it has few carriers, whose number rests on a slight overlap of the bands, so these figures are only rough."]}, "run_times": {"this_property": ["r²SCAN single point with band energies, 5 runs (10 atoms, 486 k-points, spin-polarised): from 15 s (bands at 50 k-points) to 73 s (bands at 320 k-points) on 16 vCPUs (AMD EPYC), summing to 3.8 min.", "BoltzTraP2, band interpolation and Boltzmann transport, 3 runs (10 atoms, 14 bands): from 4 s (50 irreducible k-points) to 5 s (276 irreducible k-points) on 4 vCPUs (AMD EPYC), summing to 13 s.", "Together these used 61 vCPU-minutes."]}}